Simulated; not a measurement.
{"formula": "Bi3SbSe6", "space_group": "P2_1/m", "property": "infrared spectrum", "method": {"name": "r²SCAN+rVV10, from the harmonic vibrations at Γ and the Born charges, with the response to a field in r²SCAN", "program": "dft", "known_error": "In our tests of r²SCAN on 200 measured infrared and Raman lines of 41 crystals, half of the frequencies were within 1.6% and nine in ten within 7%, soft ones worst, but no intensity was compared with a measurement."}, "notes": ["By symmetry, the optical modes are 20Ag + 10Bg, seen in Raman spectra alone; and 9Au + 18Bu, seen in infrared spectra alone.", "Only a few kinds of bond are examined in naming a mode's motion, so it may also stretch others.", "The lines are at their harmonic, transverse frequencies. Stability away from Γ wasn't calculated. Intensities are areas, averaged over directions and for a mole of the formula as it's written. A relative one has the largest as 100, and is null where symmetry forbids the line. Brackets give the direction of the field that is absorbed. Only the main shares of the kinetic energy are given.", "The remaining notes are on the crystal's structure and ground state.", "The ground state's band edges weren't searched for again with spin–orbit coupling, so its gap with that may be too wide. The ground state's two gaps alone don't show whether spin–orbit coupling has inverted the bands.", "Without spin–orbit coupling, the gap in r²SCAN+rVV10 of a compound of Pb, Bi or Po can be far wider than the real one, as it is in PbTe and Bi₂Te₃.", "With spin–orbit coupling a gap in r²SCAN+rVV10 is usually too narrow, unless the bands are inverted, so it needn't be nearer the real one than the gap without."], "caution": "Some of these results are doubtful; see the notes after them.", "structure": {"cell": {"a": 12.197, "b": 4.093, "c": 12.313, "beta": 107.94}, "sites": [["Bi", "2e", 0.0451, 0.25, 0.3364], ["Bi", "2e", 0.4246, 0.25, 0.8526], ["Bi", "2e", 0.6528, 0.25, 0.5692], ["Sb", "2e", 0.8157, 0.25, 0.0231], ["Se", "2e", 0.0349, 0.25, 0.8861], ["Se", "2e", 0.2344, 0.25, 0.2616], ["Se", "2e", 0.3906, 0.25, 0.0688], ["Se", "2e", 0.431, 0.25, 0.608], ["Se", "2e", 0.752, 0.25, 0.2088], ["Se", "2e", 0.8702, 0.25, 0.5069]], "relaxed_in": "r²SCAN+rVV10", "starting_structure": "a calculated one from the Alexandria database"}, "values": {"infrared_active_lines": 27, "strongest_line_cm-1": 76, "its_intensity_km_per_mol": 1670, "total_intensity_km_per_mol": 4532, "highest_polar_longitudinal_frequency_cm-1": 209, "lines": [{"frequency_cm-1": 15, "symmetry": "Au (∥ b)", "relative_intensity": 1, "raman_active": false, "kinetic_energy": "Bi 61%, Se 34%"}, {"frequency_cm-1": 25, "symmetry": "Bg", "relative_intensity": null, "raman_active": true, "kinetic_energy": "Bi 68%, Se 25%"}, {"frequency_cm-1": 28, "symmetry": "Bu (⊥ b)", "relative_intensity": 2, "raman_active": false, "kinetic_energy": "Bi 57%, Se 40%"}, {"frequency_cm-1": 30, "symmetry": "Bu (⊥ b)", "relative_intensity": 0, "raman_active": false, "kinetic_energy": "Bi 56%, Se 27%, Sb 17%"}, {"frequency_cm-1": 34, "symmetry": "Ag", "relative_intensity": null, "raman_active": true, "kinetic_energy": "Bi 56%, Se 28%, Sb 16%"}, {"frequency_cm-1": 38, "symmetry": "Ag", "relative_intensity": null, "raman_active": true, "kinetic_energy": "Bi 61%, Se 25%"}, {"frequency_cm-1": 39, "symmetry": "Au (∥ b)", "relative_intensity": 1, "raman_active": false, "kinetic_energy": "Bi 76%, Se 22%"}, {"frequency_cm-1": 39, "symmetry": "Ag", "relative_intensity": null, "raman_active": true, "kinetic_energy": "Bi 65%, Se 33%"}, {"frequency_cm-1": 42, "symmetry": "Bg", "relative_intensity": null, "raman_active": true, "kinetic_energy": "Sb 51%, Bi 30%, Se 19%"}, {"frequency_cm-1": 46, "symmetry": "Bg", "relative_intensity": null, "raman_active": true, "kinetic_energy": "Bi 57%, Sb 24%, Se 19%"}, {"frequency_cm-1": 47, "symmetry": "Ag", "relative_intensity": null, "raman_active": true, "kinetic_energy": "Bi 54%, Se 26%, Sb 20%"}, {"frequency_cm-1": 47, "symmetry": "Bu (⊥ b)", "relative_intensity": 8, "raman_active": false, "kinetic_energy": "Bi 52%, Se 35%"}, {"frequency_cm-1": 48, "symmetry": "Bg", "relative_intensity": null, "raman_active": true, "kinetic_energy": "Bi 84%"}, {"frequency_cm-1": 50, "symmetry": "Au (∥ b)", "relative_intensity": 2, "raman_active": false, "kinetic_energy": "Sb 61%, Bi 24%, Se 15%"}, {"frequency_cm-1": 60, "symmetry": "Bu (⊥ b)", "relative_intensity": 5, "raman_active": false, "kinetic_energy": "Bi 38%, Se 35%, Sb 27%"}, {"frequency_cm-1": 71, "symmetry": "Ag", "relative_intensity": null, "raman_active": true, "kinetic_energy": "Se 44%, Sb 40%, Bi 16%"}, {"frequency_cm-1": 72, "symmetry": "Ag", "relative_intensity": null, "raman_active": true, "kinetic_energy": "Bi 67%, Se 28%"}, {"frequency_cm-1": 76, "symmetry": "Ag", "relative_intensity": null, "raman_active": true, "kinetic_energy": "Bi 48%, Se 30%, Sb 22%"}, {"frequency_cm-1": 76, "symmetry": "Au (∥ b)", "relative_intensity": 100, "raman_active": false, "kinetic_energy": "Se 59%, Bi 30%", "motion": "stretches Bi–Se"}, {"frequency_cm-1": 78, "symmetry": "Bu (⊥ b)", "relative_intensity": 6, "raman_active": false, "kinetic_energy": "Bi 65%, Se 33%"}, {"frequency_cm-1": 82, "symmetry": "Bu (⊥ b)", "relative_intensity": 1, "raman_active": false, "kinetic_energy": "Se 38%, Sb 33%, Bi 29%"}, {"frequency_cm-1": 84, "symmetry": "Bg", "relative_intensity": null, "raman_active": true, "kinetic_energy": "Se 67%, Bi 32%", "motion": "stretches Bi–Se"}, {"frequency_cm-1": 87, "symmetry": "Ag", "relative_intensity": null, "raman_active": true, "kinetic_energy": "Se 53%, Bi 47%"}, {"frequency_cm-1": 92, "symmetry": "Au (∥ b)", "relative_intensity": 15, "raman_active": false, "kinetic_energy": "Se 68%, Bi 32%", "motion": "stretches Bi–Se"}, {"frequency_cm-1": 93, "symmetry": "Bu (⊥ b)", "relative_intensity": 2, "raman_active": false, "kinetic_energy": "Se 83%"}, {"frequency_cm-1": 98, "symmetry": "Ag", "relative_intensity": null, "raman_active": true, "kinetic_energy": "Se 64%, Bi 35%"}, {"frequency_cm-1": 102, "symmetry": "Ag", "relative_intensity": null, "raman_active": true, "kinetic_energy": "Se 80%, Bi 16%", "motion": "stretches Bi–Se"}, {"frequency_cm-1": 102, "symmetry": "Bu (⊥ b)", "relative_intensity": 57, "raman_active": false, "kinetic_energy": "Se 64%, Bi 34%", "motion": "stretches Bi–Se"}, {"frequency_cm-1": 103, "symmetry": "Bg", "relative_intensity": null, "raman_active": true, "kinetic_energy": "Se 95%", "motion": "stretches Bi–Se"}, {"frequency_cm-1": 118, "symmetry": "Au (∥ b)", "relative_intensity": 5, "raman_active": false, "kinetic_energy": "Se 86%", "motion": "stretches Bi–Se"}, {"frequency_cm-1": 120, "symmetry": "Ag", "relative_intensity": null, "raman_active": true, "kinetic_energy": "Se 92%"}, {"frequency_cm-1": 122, "symmetry": "Au (∥ b)", "relative_intensity": 2, "raman_active": false, "kinetic_energy": "Se 96%", "motion": "stretches Bi–Se"}, {"frequency_cm-1": 125, "symmetry": "Bg", "relative_intensity": null, "raman_active": true, "kinetic_energy": "Se 93%", "motion": "stretches Bi–Se"}, {"frequency_cm-1": 128, "symmetry": "Bu (⊥ b)", "relative_intensity": 23, "raman_active": false, "kinetic_energy": "Se 66%, Bi 31%", "motion": "stretches Bi–Se"}, {"frequency_cm-1": 128, "symmetry": "Bg", "relative_intensity": null, "raman_active": true, "kinetic_energy": "Se 87%", "motion": "stretches Bi–Se"}, {"frequency_cm-1": 132, "symmetry": "Bg", "relative_intensity": null, "raman_active": true, "kinetic_energy": "Se 94%", "motion": "stretches Bi–Se"}, {"frequency_cm-1": 132, "symmetry": "Ag", "relative_intensity": null, "raman_active": true, "kinetic_energy": "Se 78%, Bi 20%", "motion": "stretches Bi–Se"}, {"frequency_cm-1": 133, "symmetry": "Au (∥ b)", "relative_intensity": 4, "raman_active": false, "kinetic_energy": "Se 96%", "motion": "stretches Bi–Se"}, {"frequency_cm-1": 136, "symmetry": "Bu (⊥ b)", "relative_intensity": 8, "raman_active": false, "kinetic_energy": "Se 77%, Bi 17%", "motion": "stretches Bi–Se"}, {"frequency_cm-1": 137, "symmetry": "Bu (⊥ b)", "relative_intensity": 7, "raman_active": false, "kinetic_energy": "Se 87%", "motion": "stretches Bi–Se"}, {"frequency_cm-1": 139, "symmetry": "Ag", "relative_intensity": null, "raman_active": true, "kinetic_energy": "Se 93%", "motion": "stretches Bi–Se"}, {"frequency_cm-1": 143, "symmetry": "Au (∥ b)", "relative_intensity": 0, "raman_active": false, "kinetic_energy": "Se 85%"}, {"frequency_cm-1": 147, "symmetry": "Bg", "relative_intensity": null, "raman_active": true, "kinetic_energy": "Se 88%", "motion": "stretches Sb–Se and Bi–Se"}, {"frequency_cm-1": 147, "symmetry": "Bu (⊥ b)", "relative_intensity": 1, "raman_active": false, "kinetic_energy": "Se 91%", "motion": "stretches Bi–Se"}, {"frequency_cm-1": 154, "symmetry": "Bu (⊥ b)", "relative_intensity": 2, "raman_active": false, "kinetic_energy": "Se 90%", "motion": "stretches Bi–Se"}, {"frequency_cm-1": 161, "symmetry": "Ag", "relative_intensity": null, "raman_active": true, "kinetic_energy": "Se 75%, Bi 24%", "motion": "stretches Bi–Se"}, {"frequency_cm-1": 161, "symmetry": "Ag", "relative_intensity": null, "raman_active": true, "kinetic_energy": "Se 82%, Bi 16%", "motion": "stretches Bi–Se"}, {"frequency_cm-1": 164, "symmetry": "Bu (⊥ b)", "relative_intensity": 6, "raman_active": false, "kinetic_energy": "Se 82%, Bi 17%", "motion": "stretches Bi–Se"}, {"frequency_cm-1": 167, "symmetry": "Ag", "relative_intensity": null, "raman_active": true, "kinetic_energy": "Se 97%", "motion": "stretches Bi–Se"}, {"frequency_cm-1": 173, "symmetry": "Ag", "relative_intensity": null, "raman_active": true, "kinetic_energy": "Se 76%, Bi 19%", "motion": "stretches Bi–Se"}, {"frequency_cm-1": 174, "symmetry": "Bu (⊥ b)", "relative_intensity": 7, "raman_active": false, "kinetic_energy": "Se 72%, Bi 23%", "motion": "stretches Bi–Se"}, {"frequency_cm-1": 178, "symmetry": "Bu (⊥ b)", "relative_intensity": 3, "raman_active": false, "kinetic_energy": "Se 63%, Sb 21%, Bi 16%"}, {"frequency_cm-1": 179, "symmetry": "Ag", "relative_intensity": null, "raman_active": true, "kinetic_energy": "Se 70%, Bi 28%", "motion": "stretches Bi–Se"}, {"frequency_cm-1": 182, "symmetry": "Bu (⊥ b)", "relative_intensity": 0, "raman_active": false, "kinetic_energy": "Se 78%, Bi 22%", "motion": "stretches Bi–Se"}, {"frequency_cm-1": 187, "symmetry": "Ag", "relative_intensity": null, "raman_active": true, "kinetic_energy": "Se 60%, Sb 29%", "motion": "stretches Sb–Se and Bi–Se"}, {"frequency_cm-1": 199, "symmetry": "Ag", "relative_intensity": null, "raman_active": true, "kinetic_energy": "Se 67%, Sb 30%", "motion": "stretches Sb–Se"}, {"frequency_cm-1": 205, "symmetry": "Bu (⊥ b)", "relative_intensity": 2, "raman_active": false, "kinetic_energy": "Se 62%, Sb 36%", "motion": "stretches Sb–Se"}]}, "ground_state": {"method": "r²SCAN+rVV10", "program": "dft", "energy_above_hull_meV_per_atom": 24, "magnetic_order": "none"}, "notes_on_the_results": {"notes": ["The Born charges, as means over directions and each element's atoms, are 4.91 for Bi, 4.90 for Sb and −3.27 for Se. A line's dipole needn't follow from the mean Born charges, since their principal values run from 2.58 to 6.84 for Bi, from 2.04 to 6.92 for Sb and from −6.20 to −1.07 for Se.", "The lowest vibration at Γ, at 15 cm⁻¹, is too near zero to tell whether the crystal would distort.", "Spin–orbit coupling may invert the bands, and these values, which leave it out, could then be far off."]}, "run_times": {"this_property": ["r²SCAN+rVV10 finite-difference Γ-point phonons with their ground state (20 atoms, 48 k-points): 9.9 min on 16 vCPUs (Intel Xeon).", "r²SCAN+rVV10 finite-difference Γ-point phonons with their ground state (20 atoms, 144 k-points): 48 s on one H100 GPU.", "r²SCAN DFPT permittivity and Born charges with their ground state (20 atoms, 48 k-points, 144-point k-mesh for the density and further k-points of its own for the field's response): 4.0 min on 16 vCPUs (AMD EPYC).", "Together these used 3.7 vCPU-hours and 48 s of an H100."]}}